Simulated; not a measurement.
{"material": "amorphous Al₅₄Ti₄₆ oxide", "family": "amorphous high-κ oxides", "design": {"base": "Al", "second": "Ti", "second_percent": 46, "third": null, "third_percent": 0, "fourth": null, "fourth_percent": 0, "nitrogen": 0}, "nominal_atomic_percent": {"Al": 19.78, "O": 63.37, "Ti": 16.85}, "method": "One cell of this glass, which learned potentials quenched from the melt and DFT then relaxed. One cell's values scatter about the glass's. Springs kept the hot anions from pairing. So fast a quench leaves more disorder than a real glass has, and the composition may really crystallise or unmix. VASP then calculated the cells in r²SCAN+rVV10 at one k-point, without spin. A cell counts as relaxed if no force is over 0.15 eV/Å. A learned potential proposes how the ions follow a strain or a field, and directions in which it slides are pinned. That can leave one cell's modulus a fifth too high. The moduli are Voigt's averages, an upper bound. Neighbours are counted within 1.32 times the cation's usual distance to its three nearest anions, and their means are over the cations. The mean bond length averages each kind of bond's median. The formation energy is from the elements' crystals and molecules, whose runs had their own cutoff and k-meshes, with no correction. The electrons' responses are plain r²SCAN's. The spectrum is of independent electrons on a finer mesh, with the empty bands raised by HSE06's shift. Tauc's line is fitted where α is 30,000 to 200,000 per cm, and no gap is given where it ends well below the cells' lowest transitions. The index is at 633 nm, from ε∞ in a finite field, with that spectrum's dispersion.", "check_against_measurements": {"summary": "Against measurements on dense films and bulk glasses of oxides and oxynitrides, this method's mean error, and its root-mean-square error in a change, were: density 1% low and 5% (45 cases); Young's modulus 18% low and 21% (29 cases); index 1% high and 3% (34 cases); dielectric constant κ 3% low and 37% (76 cases); Tauc gap 13% low and 23% (31 cases, and 1 with no value). Over amorphous materials of all sorts, they were 1% high and 2% for 50 bond lengths, and 1% high and 13% for 53 coordination numbers. No formation energy or thermal conductivity was compared.", "properties": {"density": {"bar": "met", "least_change_taken_as_resolved": "12%"}, "Young's modulus": {"bar": "missed, with an error in a change of 21% (23% among films), against a bar of 11% and 64% for predicting no change", "least_change_taken_as_resolved": "26%"}, "refractive index": {"bar": "missed, with an error in a change of 4.1% among films, against a bar of 3.5% and 19% for predicting no change", "least_change_taken_as_resolved": "7%"}, "dielectric constant κ": {"bar": "missed, with an error in a change of 37% (45% among films), against a bar of 15% and 90% for predicting no change", "least_change_taken_as_resolved": "57%"}, "Tauc gap": {"bar": "missed, with an error in a change of 23%, against a bar of 9% and 39% for predicting no change", "least_change_taken_as_resolved": "26%"}, "mean bond length": {"bar": "missed, with an error in a change of 2.7% among films, against a bar of 2% and 22% for predicting no change", "least_change_taken_as_resolved": "4%"}, "mean coordination number": {"bar": "missed, with an error in a change of 13% (15% among films), against a bar of 10% and 69% for predicting no change", "least_change_taken_as_resolved": "17%"}}}, "atoms_in_the_cell": {"Al": 20, "O": 64, "Ti": 17}, "density_g_per_cm3": 3.532, "youngs_modulus_gpa": 137.191, "mean_coordination": 5.054, "mean_bond_length_angstrom": 1.879, "formation_energy_ev_per_atom": -3.256, "bulk_modulus_gpa": 122.117, "shear_modulus_gpa": 52.253, "failures": [], "structure_from_the_learned_potential": {"cubic_cell_side_angstrom": 10.379, "positions_angstrom": {"Al": [[10.173, 9.411, 1.886], [1.808, 7.147, 5.425], [1.726, 8.695, 7.574], [6.162, 0.361, 0.541], [6.874, 2.267, 3.512], [9.903, 9.347, 5.081], [3.621, 5.617, 7.123], [7.097, 8.524, 5.967], [4.488, 8.977, 4.277], [3.229, 6.552, 0.308], [0.408, 0.981, 7.359], [3.574, 9.622, 9.729], [1.424, 1.076, 0.905], [2.448, 8.617, 2.041], [8.445, 6.919, 0.749], [3.529, 6.057, 3.625], [6.271, 8.081, 9.111], [7.439, 8.925, 3.017], [2.059, 3.056, 6.638], [4.215, 1.023, 2.57]], "O": [[7.738, 2.588, 7.665], [9.836, 5.843, 1.013], [0.216, 2.762, 7.23], [3.356, 9.507, 7.962], [2.916, 6.777, 2.049], [5.177, 1.812, 3.836], [7.365, 10.159, 6.452], [8.086, 5.52, 7.211], [5.559, 1.208, 7.662], [6.459, 3.782, 9.416], [2.241, 4.609, 7.404], [1.596, 2.81, 0.12], [0.316, 6.233, 6.282], [6.204, 7.633, 7.261], [3.943, 2.776, 6.236], [4.954, 1.61, 1.044], [4.144, 4.645, 0.47], [1.422, 10.126, 2.125], [3.553, 4.168, 3.561], [1.441, 3.09, 4.992], [0.399, 7.741, 8.538], [3.339, 7.686, 4.52], [10.208, 0.294, 0.422], [7.788, 9.225, 8.927], [2.584, 7.082, 7.138], [3.916, 9.632, 2.719], [6.991, 4.875, 1.228], [7.221, 6.766, 9.873], [0.108, 2.336, 3.07], [1.854, 5.74, 9.837], [0.74, 7.931, 2.551], [6.673, 10.046, 2.004], [1.727, 5.886, 4.173], [2.71, 1.947, 2.283], [7.553, 2.244, 1.951], [9.42, 5.853, 3.705], [4.774, 6.958, 9.83], [9.273, 0.707, 8.285], [2.714, 8.385, 0.241], [1.082, 8.726, 5.803], [4.115, 10.217, 5.448], [9.175, 4.015, 5.554], [4.403, 5.505, 5.531], [9.393, 3.246, 0.143], [2.156, 1.331, 7.048], [1.269, 4.523, 1.971], [6.211, 3.848, 6.211], [8.79, 8.052, 5.634], [7.641, 7.307, 2.301], [9.151, 9.489, 3.398], [7.21, 1.317, 9.92], [2.879, 0.73, 10.311], [5.209, 6.291, 2.997], [4.034, 2.785, 8.864], [6.433, 3.976, 3.75], [7.091, 6.248, 4.974], [10.07, 4.855, 8.735], [5.078, 5.194, 8.028], [9.327, 8.449, 0.591], [5.358, 9.534, 9.85], [10.223, 0.613, 5.665], [0.908, 10.014, 8.393], [6.262, 8.743, 4.391], [8.153, 1.77, 4.534]], "Ti": [[0.435, 4.361, 0.181], [0.526, 6.132, 2.688], [9.07, 6.033, 5.489], [9.812, 2.289, 4.769], [6.366, 5.742, 6.586], [3.57, 2.719, 0.128], [7.648, 2.964, 0.395], [5.766, 5.342, 10.178], [0.949, 6.037, 8.2], [9.701, 9.506, 9.377], [7.475, 0.58, 8.017], [5.673, 3.083, 7.811], [1.764, 3.231, 3.215], [9.042, 3.783, 7.401], [3.884, 0.674, 6.93], [6.79, 5.685, 3.019], [4.795, 3.611, 4.786]]}}, "structure_relaxed_by_dft": {"cubic_cell_side_angstrom": 10.378, "positions_angstrom": {"Al": [[10.177, 9.417, 1.88], [1.811, 7.15, 5.419], [1.732, 8.705, 7.574], [6.161, 0.357, 0.544], [6.868, 2.253, 3.507], [9.899, 9.345, 5.078], [3.628, 5.624, 7.128], [7.093, 8.539, 5.973], [4.494, 8.972, 4.268], [3.232, 6.542, 0.31], [0.408, 0.976, 7.357], [3.569, 9.623, 9.726], [1.421, 1.086, 0.896], [2.449, 8.617, 2.036], [8.448, 6.924, 0.75], [3.531, 6.053, 3.624], [6.261, 8.078, 9.112], [7.44, 8.914, 3.019], [2.062, 3.051, 6.644], [4.201, 1.026, 2.569]], "O": [[7.731, 2.59, 7.672], [9.833, 5.844, 1.016], [0.23, 2.76, 7.267], [3.362, 9.507, 7.961], [2.914, 6.773, 2.047], [5.169, 1.809, 3.834], [7.35, 10.174, 6.449], [8.08, 5.506, 7.203], [5.551, 1.211, 7.678], [6.445, 3.764, 9.431], [2.249, 4.611, 7.398], [1.6, 2.816, 0.12], [0.322, 6.229, 6.278], [6.208, 7.631, 7.26], [3.94, 2.76, 6.23], [4.956, 1.618, 1.045], [4.138, 4.664, 0.462], [1.428, 10.132, 2.113], [3.552, 4.172, 3.566], [1.435, 3.078, 5.002], [0.402, 7.747, 8.535], [3.342, 7.684, 4.518], [10.202, 0.309, 0.42], [7.78, 9.221, 8.93], [2.586, 7.086, 7.139], [3.914, 9.632, 2.714], [6.992, 4.866, 1.225], [7.219, 6.764, 9.877], [0.097, 2.348, 3.065], [1.851, 5.74, 9.834], [0.746, 7.937, 2.552], [6.676, 10.034, 2.003], [1.729, 5.882, 4.173], [2.702, 1.955, 2.283], [7.56, 2.238, 1.952], [9.439, 5.857, 3.715], [4.772, 6.96, 9.822], [9.272, 0.697, 8.277], [2.716, 8.38, 0.236], [1.078, 8.726, 5.803], [4.126, 10.209, 5.444], [9.188, 4.004, 5.562], [4.404, 5.506, 5.532], [9.392, 3.257, 0.134], [2.155, 1.319, 7.037], [1.27, 4.527, 1.97], [6.204, 3.847, 6.205], [8.782, 8.052, 5.639], [7.648, 7.294, 2.305], [9.148, 9.484, 3.397], [7.208, 1.309, 9.917], [2.882, 0.736, 10.312], [5.208, 6.296, 2.992], [4.015, 2.798, 8.855], [6.427, 3.964, 3.74], [7.094, 6.225, 4.963], [10.068, 4.869, 8.731], [5.087, 5.19, 8.027], [9.329, 8.452, 0.592], [5.353, 9.532, 9.853], [10.215, 0.615, 5.664], [0.915, 10.021, 8.406], [6.265, 8.728, 4.391], [8.136, 1.774, 4.549]], "Ti": [[0.436, 4.371, 0.18], [0.532, 6.137, 2.684], [9.072, 6.023, 5.494], [9.805, 2.285, 4.758], [6.364, 5.745, 6.573], [3.566, 2.723, 0.13], [7.649, 2.958, 0.396], [5.767, 5.345, 10.175], [0.951, 6.045, 8.19], [9.702, 9.514, 9.379], [7.473, 0.583, 8.023], [5.67, 3.083, 7.821], [1.766, 3.241, 3.226], [9.053, 3.772, 7.413], [3.888, 0.678, 6.921], [6.785, 5.674, 3.014], [4.802, 3.606, 4.791]]}}, "run_times": ["melt and quench on the learned potential PET-MAD-S 1.6 (with VASP's single points, to correct its pressure), 6 runs (101 atoms): 3,215 to 3,490 s each on 4 vCPUs (Intel Xeon).", "r²SCAN+rVV10 relaxation in VASP, 6 runs (101 atoms): 420 to 5,293 s each on 16 vCPUs (AMD EPYC, Intel Xeon).", "r²SCAN response to a field in VASP, 4 runs (101 atoms): 870 to 1,625 s each on 16 vCPUs (AMD EPYC, Intel Xeon).", "r²SCAN+rVV10 force constants in VASP, 4 runs (101 atoms): 547 to 1,170 s each on 16 vCPUs (AMD EPYC, Intel Xeon).", "r²SCAN+rVV10 elastic constants in VASP, 6 runs (101 atoms): 766 to 2,235 s each on 16 vCPUs (AMD EPYC, Intel Xeon).", "HSE06 levels in VASP, 4 runs (101 atoms): 155 to 399 s each on 16 vCPUs (AMD EPYC, Intel Xeon).", "r²SCAN optical spectrum in VASP, 4 runs (101 atoms): 462 to 863 s each on 16 vCPUs (AMD EPYC, Intel Xeon)."]}